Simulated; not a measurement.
{"material": "amorphous SiO₂/largely crystalline HfO₂ with an oxide layer of 50% Al and 50% Dy", "family": "dipole layers between amorphous silica and largely crystalline hafnia", "design": {"dopant": "Al", "codopant": "Dy", "share": 50}, "added_cations_1e14_per_cm2": {"Al": 3.63, "Dy": 3.63}, "method": "Learned potentials made this structure. NEP89 quenched the two films, and PET-MAD relaxed them, and then, with every mass set to 25 u, melted the middle of the stack at 5000 K, held it at 3200 K for 4.5 ps, cooled it to 1400 K in 9 ps and then to 100 K, and relaxed it. r²SCAN in our DFT code at 500 eV (PAW, Γ point, dipole correction) then relaxed it for up to 12 steps, towards 0.12 eV/Å. Atoms tagged 0 stayed where the potentials put them, and those tagged 2 moved as one body. The undoped stacks' and crystalline oxides' values were calculated beforehand in our DFT code, with the same PAW files. A threshold shift is the vacuum step of a blank, which is the same stack with a layer of HfO₂, less this stack's. The learned potential is poor for open 4f shells, so it melted Y in place of Dy, and only the DFT relaxation tells the two apart. There Dy is trivalent, with its 4f electrons held in the core, so their levels are left out of the gap.", "check_against_measurements": "This method missed its check: for six elements, differences between mean shifts were 0.32 V off, where 0.25 was allowed and predicting no change gives 0.44. That supports a large change's direction, and not its size. The other quantities are unchecked. Measured with Al alone, in other stacks: +40 mV for each 10¹⁴/cm² (Suarez-Segovia et al., IEEE Electron Device Letters), and +0.12 V for 0.56 nm of its oxide (Zheng et al., IEEE Transactions on Electron Devices, 2022). Measured with Dy alone, in other stacks: about −0.25 V from a 1 nm cap, of which an unknown share reached the interface (Van Elshocht et al., Journal of Vacuum Science and Technology B 27, 209, 2009).", "limits": "There is no silicon channel, gate metal or fixed charge, and the layer was put at the interface by hand. The potentials have no explicit long-range electrostatics. PET-MAD's energies favour large dipoles more than r²SCAN's do, so it probably exaggerates differences between layers. The slab's free faces can set its gap. The melt's height is fixed by an assumed volume for each oxide, which the added thickness mostly repeats.", "note": "This is one small glass. Its step scatters from glass to glass by 0.6 to 1.2 V, depending on the layer, so only the mean of many is a prediction. A state's shares are as our DFT code divides it among the atoms, and another division would give other shares.", "caution": "Some of these results are doubtful; see the notes after them.", "zero_of_the_shifts": "The blank only adds HfO₂ to HfO₂, which should shift nothing, yet its vacuum step lies 0.26 ± 0.05 V from that of the stack with no layer, for an unknown cause. So the zero of these shifts is unsure by about that much, and those from the blank were mostly more negative than the measured ones. This layer's mean shift is negative from the blank and positive from the stack with no layer, so the calculation doesn't show which way it moves a threshold.", "threshold_shift_of_all_cells_V": {"mean": -0.203, "standard_error": 0.077, "cells": 127, "mean_from_the_stack_with_no_layer": 0.067}, "r2SCAN": {"vacuum_step_hafnia_less_silica_eV": -0.779, "slab_gap_eV": 3.774, "highest_filled_state_shares": {"Si": 0.0, "O": 0.96, "Hf": 0.02, "Al": 0.0, "Dy": 0.02}, "lowest_empty_state_shares": {"Si": 0.0, "O": 0.44, "Hf": 0.56, "Al": 0.0, "Dy": 0.0}, "threshold_shift_V": -1.074, "largest_force_left_eV_per_angstrom": 0.099, "dopants": {"Al": {"effective_coordination_number": 3.86, "oxygen_bond_angstrom": 1.765, "share_of_its_oxygens_on_Si": 0.64, "share_of_its_oxygens_on_Hf": 0.29}, "Dy": {"effective_coordination_number": 5.34, "oxygen_bond_angstrom": 2.285, "share_of_its_oxygens_on_Si": 0.35, "share_of_its_oxygens_on_Hf": 0.59}}, "Si_O_Si_bridges": 41, "oxygens_on_one_Si": 14, "O_O_bonds": 0}, "structure_from_the_learned_potentials": {"cell_angstrom": [10.5, 10.5, 29.0], "elements": "Si Si Si O O O O O Si O O O O O O O O O Si O Si O O O Si O O O O O Si O Si O O Si Si O Si Si Si O O O Si O O O Si O O Si O Si Si O O O O O O O O Si O O O Si Si O Si Si Hf O O Hf Hf O Hf O O O O O O Hf O Hf O Hf Hf O O Hf Hf O O O O Hf O O Hf O O O O Hf Hf Hf O Hf O O O O O Hf O O O O O Hf O Hf Hf O Hf O O O Hf O Hf O O O O O Hf O O O O O Al Al Dy Al O Al O O O O O O Dy O O Dy Dy O", "tags": "10100011001001011011010010101011010110001111011001101101000110010101100012212221222112122222121212221112112111221111212111212122111122222121112111111111111111111111", "positions_angstrom": [[2.752, 9.046, 12.626], [5.356, 6.507, 5.973], [5.542, 1.567, 9.283], [4.18, 5.397, 5.812], [1.628, 4.806, 5.74], [1.114, 8.47, 7.907], [4.931, 2.389, 10.501], [3.66, 8.796, 13.913], [8.049, 5.33, 6.185], [6.78, 2.412, 8.638], [2.536, 5.441, 12.73], [6.089, 2.103, 6.121], [2.906, 4.525, 8.036], [7.604, 6.404, 13.656], [0.042, 10.028, 6.108], [0.164, 1.164, 10.753], [6.421, 9.348, 12.076], [6.75, 5.894, 5.38], [2.924, 5.557, 9.279], [3.83, 9.343, 11.394], [1.043, 8.726, 6.315], [5.495, 8.051, 9.899], [2.514, 9.02, 5.756], [9.442, 9.755, 8.441], [0.814, 2.048, 9.535], [4.476, 9.098, 7.659], [10.477, 5.666, 11.911], [7.927, 3.803, 6.693], [0.95, 7.531, 18.489], [8.487, 1.21, 6.89], [9.854, 4.369, 10.959], [2.42, 2.18, 9.757], [0.017, 8.71, 9.065], [2.037, 6.518, 15.206], [3.513, 2.834, 6.099], [3.01, 5.614, 14.279], [0.352, 10.276, 11.549], [0.571, 7.324, 5.654], [4.574, 1.642, 6.472], [4.758, 7.742, 8.493], [3.455, 2.992, 10.766], [0.749, 9.222, 10.381], [5.884, 0.116, 9.913], [1.609, 10.231, 12.597], [0.358, 5.767, 6.093], [0.33, 3.558, 9.919], [1.648, 7.762, 12.361], [5.62, 6.753, 7.556], [9.351, 6.058, 8.619], [1.687, 6.092, 10.19], [8.89, 5.074, 9.842], [4.083, 9.208, 6.078], [3.66, 4.587, 10.366], [6.79, 2.458, 14.307], [9.804, 0.37, 7.312], [9.658, 7.412, 9.433], [4.896, 7.964, 5.354], [0.142, 5.61, 7.714], [4.504, 1.344, 8.077], [3.805, 1.412, 15.018], [3.055, 2.727, 12.288], [0.369, 1.413, 8.017], [4.37, 0.25, 5.654], [4.77, 1.565, 16.294], [9.456, 5.36, 5.358], [9.899, 8.703, 15.423], [3.315, 7.041, 8.659], [1.518, 6.241, 11.781], [5.368, 9.393, 10.827], [8.207, 6.273, 7.505], [3.06, 4.377, 6.413], [7.349, 2.369, 7.102], [1.258, 2.174, 19.12], [9.879, 5.183, 23.59], [6.383, 7.99, 23.645], [8.201, 7.309, 19.218], [1.133, 9.141, 23.214], [9.881, 10.433, 23.591], [8.13, 3.891, 23.219], [7.953, 5.066, 18.689], [1.131, 7.671, 21.824], [1.13, 5.147, 21.632], [2.88, 5.184, 23.586], [3.199, 9.145, 19.433], [8.852, 7.359, 17.322], [2.881, 1.308, 22.116], [6.954, 5.018, 16.176], [8.133, 9.14, 23.219], [6.378, 2.741, 23.646], [6.38, 1.304, 22.121], [1.131, 3.891, 23.214], [8.129, 2.42, 21.832], [1.07, 5.316, 17.326], [2.882, 6.558, 22.116], [8.632, 3.682, 19.869], [4.64, 10.397, 21.633], [2.551, 3.985, 19.074], [2.882, 7.994, 23.641], [4.636, 5.148, 21.634], [4.632, 3.891, 23.216], [2.966, 1.368, 19.977], [2.836, 6.432, 20.086], [1.136, 9.179, 19.59], [8.132, 7.67, 21.83], [7.888, 2.437, 18.49], [5.574, 4.028, 19.236], [8.13, 5.144, 21.636], [0.446, 7.196, 16.475], [2.715, 4.138, 17.056], [7.901, 8.929, 16.442], [4.634, 7.672, 21.828], [9.879, 1.305, 22.118], [1.763, 8.844, 16.377], [0.018, 3.823, 19.451], [9.743, 6.014, 15.079], [6.379, 0.786, 19.961], [8.13, 10.395, 21.636], [8.257, 0.204, 19.191], [6.38, 5.181, 23.593], [9.786, 1.485, 20.03], [8.825, 0.083, 17.168], [8.109, 3.468, 14.464], [1.13, 10.397, 21.632], [6.608, 3.746, 17.594], [9.884, 7.993, 23.642], [4.631, 5.694, 19.443], [4.635, 9.141, 23.216], [1.129, 2.42, 21.825], [1.122, 5.607, 19.359], [5.504, 3.068, 13.632], [0.954, 0.225, 18.428], [9.818, 6.354, 20.086], [6.382, 6.555, 22.12], [4.632, 2.422, 21.826], [9.88, 6.556, 22.117], [6.382, 10.431, 23.594], [2.882, 10.434, 23.584], [10.326, 1.464, 14.445], [2.879, 2.744, 23.64], [1.58, 2.425, 17.172], [4.454, 0.139, 19.432], [7.199, 9.023, 18.479], [9.882, 2.743, 23.643], [4.602, 3.044, 16.986], [9.498, 9.062, 19.691], [6.387, 1.785, 15.768], [3.78, 2.747, 13.856], [8.124, 5.268, 14.934], [5.912, 7.791, 13.865], [7.813, 10.177, 12.889], [7.656, 1.383, 13.335], [9.287, 2.424, 13.523], [9.321, 3.366, 12.064], [3.018, 4.069, 14.856], [4.444, 6.293, 14.477], [5.937, 8.367, 15.956], [7.75, 9.111, 14.25], [3.955, 5.911, 17.537], [9.444, 7.578, 13.577], [9.428, 9.802, 12.225], [6.301, 6.745, 19.958], [0.451, 0.233, 16.143], [3.707, 7.891, 16.17], [4.655, 0.42, 17.421]]}, "structure_after_r2SCAN": {"cell_angstrom": [10.5, 10.5, 29.0], "elements": "Si Si Si O O O O O Si O O O O O O O O O Si O Si O O O Si O O O O O Si O Si O O Si Si O Si Si Si O O O Si O O O Si O O Si O Si Si O O O O O O O O Si O O O Si Si O Si Si Hf O O Hf Hf O Hf O O O O O O Hf O Hf O Hf Hf O O Hf Hf O O O O Hf O O Hf O O O O Hf Hf Hf O Hf O O O O O Hf O O O O O Hf O Hf Hf O Hf O O O Hf O Hf O O O O O Hf O O O O O Al Al Dy Al O Al O O O O O O Dy O O Dy Dy O", "tags": "10100011001001011011010010101011010110001111011001101101000110010101100012212221222112122222121212221112112111221111212111212122111122222121112111111111111111111111", "positions_angstrom": [[2.688, 9.017, 12.548], [5.356, 6.507, 5.973], [5.536, 1.579, 9.281], [4.18, 5.397, 5.812], [1.628, 4.806, 5.74], [1.114, 8.47, 7.907], [4.911, 2.411, 10.48], [3.607, 8.726, 13.812], [8.049, 5.33, 6.185], [6.78, 2.412, 8.638], [2.42, 5.365, 12.619], [6.089, 2.103, 6.121], [2.906, 4.525, 8.036], [7.484, 6.32, 13.493], [0.042, 10.028, 6.108], [0.17, 1.177, 10.747], [6.32, 9.328, 12.038], [6.75, 5.894, 5.38], [2.909, 5.562, 9.264], [3.745, 9.367, 11.302], [1.043, 8.726, 6.315], [5.478, 8.047, 9.897], [2.514, 9.02, 5.756], [9.442, 9.755, 8.441], [0.806, 2.052, 9.519], [4.476, 9.098, 7.659], [10.39, 5.661, 11.835], [7.927, 3.803, 6.693], [0.764, 7.402, 18.314], [8.487, 1.21, 6.89], [9.79, 4.343, 10.91], [2.41, 2.212, 9.666], [0.017, 8.71, 9.065], [1.919, 6.442, 15.054], [3.513, 2.834, 6.099], [2.906, 5.534, 14.159], [0.301, 10.28, 11.541], [0.571, 7.324, 5.654], [4.574, 1.642, 6.472], [4.758, 7.742, 8.493], [3.424, 3.004, 10.702], [0.745, 9.25, 10.362], [5.862, 0.122, 9.895], [1.547, 10.197, 12.596], [0.358, 5.767, 6.093], [0.298, 3.556, 9.89], [1.612, 7.733, 12.261], [5.62, 6.753, 7.556], [9.351, 6.058, 8.619], [1.626, 6.064, 10.117], [8.839, 5.052, 9.792], [4.083, 9.208, 6.078], [3.654, 4.607, 10.351], [6.666, 2.387, 14.173], [9.804, 0.37, 7.312], [9.661, 7.408, 9.436], [4.896, 7.964, 5.354], [0.142, 5.61, 7.714], [4.504, 1.344, 8.077], [3.683, 1.296, 14.822], [2.943, 2.689, 12.183], [0.369, 1.413, 8.017], [4.37, 0.25, 5.654], [4.624, 1.434, 16.115], [9.456, 5.36, 5.358], [9.799, 8.596, 15.256], [3.315, 7.041, 8.659], [1.434, 6.22, 11.703], [5.297, 9.405, 10.788], [8.207, 6.273, 7.505], [3.06, 4.377, 6.413], [7.349, 2.369, 7.102], [1.048, 2.045, 18.924], [9.666, 5.067, 23.372], [6.169, 7.874, 23.428], [8.005, 7.184, 19.014], [0.92, 9.025, 22.997], [9.668, 10.317, 23.374], [7.917, 3.774, 23.001], [7.752, 4.964, 18.479], [0.918, 7.555, 21.606], [0.916, 5.031, 21.414], [2.667, 5.067, 23.368], [3.008, 9.018, 19.223], [8.718, 7.245, 17.142], [2.668, 1.191, 21.898], [6.756, 4.932, 15.974], [7.92, 9.024, 23.001], [6.165, 2.624, 23.429], [6.167, 1.188, 21.903], [0.917, 3.775, 22.996], [7.915, 2.304, 21.615], [0.905, 5.185, 17.127], [2.669, 6.441, 21.898], [8.431, 3.583, 19.654], [4.426, 10.28, 21.416], [2.355, 3.845, 18.894], [2.669, 7.877, 23.424], [4.423, 5.031, 21.416], [4.418, 3.775, 22.998], [2.766, 1.243, 19.764], [2.629, 6.306, 19.878], [0.942, 9.055, 19.409], [7.918, 7.554, 21.612], [7.685, 2.339, 18.283], [5.388, 3.921, 19.034], [7.917, 5.028, 21.418], [0.326, 7.094, 16.311], [2.531, 3.994, 16.893], [7.793, 8.817, 16.268], [4.42, 7.555, 21.61], [9.666, 1.189, 21.901], [1.644, 8.743, 16.236], [-0.191, 3.699, 19.198], [9.599, 5.913, 14.917], [6.174, 0.67, 19.745], [7.917, 10.279, 21.418], [8.063, 0.085, 18.993], [6.167, 5.065, 23.375], [9.578, 1.376, 19.821], [8.681, -0.027, 16.979], [7.989, 3.384, 14.348], [0.916, 10.28, 21.414], [6.417, 3.648, 17.389], [9.671, 7.876, 23.424], [4.432, 5.574, 19.253], [4.422, 9.025, 22.999], [0.916, 2.304, 21.607], [0.92, 5.477, 19.161], [5.389, 3.017, 13.505], [0.752, 0.099, 18.251], [9.613, 6.22, 19.874], [6.169, 6.438, 21.902], [4.418, 2.306, 21.609], [9.667, 6.44, 21.9], [6.168, 10.315, 23.377], [2.669, 10.318, 23.367], [10.193, 1.34, 14.274], [2.666, 2.627, 23.422], [1.4, 2.285, 16.978], [4.251, 0.013, 19.235], [7.036, 8.903, 18.278], [9.668, 2.626, 23.426], [4.423, 2.902, 16.814], [9.316, 8.945, 19.502], [6.248, 1.683, 15.615], [3.673, 2.679, 13.737], [7.972, 5.187, 14.783], [5.792, 7.709, 13.732], [7.74, 10.117, 12.801], [7.534, 1.319, 13.205], [9.164, 2.354, 13.413], [9.234, 3.336, 11.99], [2.896, 3.988, 14.724], [4.336, 6.208, 14.349], [5.827, 8.258, 15.801], [7.663, 9.007, 14.117], [3.777, 5.778, 17.343], [9.319, 7.468, 13.422], [9.353, 9.774, 12.124], [6.089, 6.642, 19.745], [0.328, 0.104, 15.982], [3.594, 7.787, 16.057], [4.489, 0.271, 17.212]]}, "notes_on_the_results": {"known_limit": "Where our DFT code holds a lanthanide's 4f shell in the core, it uses pslibrary's PAW files with an added f projector. That projector was set by agreement with VASP, so a repeat in VASP isn't wholly independent. "}, "run_times": ["melt and quench of 2 cells with the learned potential PET-MAD, 64 runs (164 atoms): 2,225 to 6,183 s each on 4 vCPUs (AMD EPYC, Intel Xeon).", "r²SCAN relaxation in our DFT code, 128 runs (164 atoms): 113 to 864 s each on 16 vCPUs (AMD EPYC, Intel Xeon).", "HSE06 single point in our DFT code, 4 runs (164 atoms): 510 to 821 s each on 16 vCPUs (AMD EPYC, Intel Xeon)."]}